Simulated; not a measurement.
{"formula": "Sr5Ag2Sn", "space_group": "I4/mcm", "property": "optical response and colour of a metal", "method": {"name": "r²SCAN", "program": "dft", "known_error": "In our tests on 21 metals, its reflectance near 633 nm missed the measured one by 4 percentage points in the median, but by 19 to 28 in copper, TiN and AuAl₂, and in an earlier test by 38 in VN."}, "notes": ["The spectrum is that of independent particles, without local fields or spin–orbit coupling. The free electrons' damping isn't calculated, but taken as 0.1 eV. The transitions between bands are smeared by 0.1 eV, and their lifetimes, which would smooth peaks and dips, are left out.", "A reflectance is a flat surface's at normal incidence, and the colour is that of its mirror reflection in daylight. They and ε are means over polarisations. The film is free-standing and has that mean ε, and the sunlight is AM1.5G. The sphere is far smaller than the wavelength, and a value for a range is a mean over photon energy.", "r²SCAN puts the filled d bands of Ag too high, so any transitions from them begin too low, in a true metal by some tenths of an eV.", "The lowest plasmon is taken as the first energy at which ε₁ rises through zero with an ε₂ under 2, or under 5 if that zero is sharp. The strongest peak of energy loss can lie far higher. Over 8 eV ε₁ often grazes zero, so the plasmon can be many eV wide, and another zero could have counted. Its energy hasn't been tested against measurement."], "structure": {"cell": {"a": 8.533, "c": 15.897}, "sites": [["Sr", "4c", 0, 0, 0], ["Sr", "16l", 0.1757, 0.6757, 0.1432], ["Ag", "8h", 0.3845, 0.8845, 0], ["Sn", "4a", 0, 0, 0.25]], "relaxed_in": "r²SCAN", "starting_structure": "a calculated one from the Alexandria database"}, "values": {"unscreened_plasma_energy_of_free_electrons_eV": 1.75, "polarisation_of_plasmon_and_onset": "none, as they are those of the mean ε", "lowest_plasmon_eV": 9.23, "interband_onset_eV": null, "reflectance_percent": {"450 nm": 46, "550 nm": 52, "633 nm": 56, "650 nm": 57}, "permittivity_at_633_nm": {"ε1": -5.0, "ε2": 12}, "interband_ε2": {"0.5 eV": 69, "0.75 eV": 35, "1 eV": 18, "1.25 eV": 12, "1.5 eV": 16, "2 eV": 11, "3 eV": 5.9, "5 eV": 2.8}, "plasmonic_quality_−ε1/ε2_at_633_nm": 0.42, "colour_CIELAB": {"L*": 78, "a*": 0, "b*": 6, "C*": 6}, "sunlight_absorbed_by_an_opaque_piece_percent": 46, "daylight_through_a_10_nm_film_percent": 41, "width_of_hyperbolic_range_eV": 0.0, "absorption_of_a_small_sphere_in_water_um2_per_um3": {"400 to 700 nm": 34, "700 to 1350 nm": 8.5}, "mean_interband_ε2_from_800_to_2500_nm": 26}, "ground_state": {"method": "r²SCAN", "program": "dft", "energy_above_hull_meV_per_atom": 25, "magnetic_order": "none"}, "notes_on_the_results": {"notes": ["The free electrons' plasma energy is 1.75 eV (1.7 across c and 1.8 along c). The mean ε₁ first rises through zero at 0.13 eV, but with an ε₂ of 205 that is too damped to count as a plasmon. The lowest zero that is sharp, or has little loss, is the plasmon at 9.23 eV.", "Up to 8 eV, the mean ε₂ of the transitions between bands has local peaks of 18 at 1.6 eV and 3.4 at 5.5 eV. It is already over 1 at 0.3 eV, the lowest energy that is looked at, so no onset is given. A clear window, in which it stays under 1 just above the plasmon, is looked for only where the plasmon lies under 5 eV.", "At 633 nm, depending on the polarisation, it reflects 57% across c and 54% along c, a contrast of 3 points.", "Between 0.5 and 5 eV, a small sphere of it in water absorbs with its most prominent peak at 4.04 eV, where its cross-section for each volume is 86 μm² per μm³ and ε is −2.0 + 3.1i for the polarisation that absorbs most. The sphere's plasmon needs ε₁ near −3.5 and a small ε₂.", "From 5.08 eV to 5.62 eV, ε₁ is negative for one polarisation and positive for another, and that is the widest of several such stretches. But to count as hyperbolic it has to be larger in size than ε₂ in both, and no such range is 0.05 eV wide. Within that stretch it comes nearest at 5.38 eV, where ε is 0.64 + 3.2i across c and −0.65 + 3.2i along c."]}, "run_times": {"this_property": ["r²SCAN single point with independent-particle optics (16 atoms, 5×5×5 k-mesh, 305 bands, k·p interpolation between the k-points): 4.0 min on 4 vCPUs (AMD EPYC)."]}}